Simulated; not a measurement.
{"formula": "MgZnSe2", "space_group": "P3m1", "property": "Seebeck coefficient against doping and temperature", "of": {"carriers": "electrons"}, "method": {"name": "Boltzmann equation at a constant relaxation time, on HSE06's bands with spin–orbit coupling, as our own script fitted them to its levels and r²SCAN's", "program": "The DFT code and BoltzTraP2 26.3.1", "known_error": "In our only tests with gaps over 1 eV in r²SCAN, on three oxides and TiCoSb, whose gaps reach 2.2 eV, it fell short of all 14 measured coefficients, typically by a third."}, "notes": ["BoltzTraP2 interpolated the bands from 151 k-points that symmetry leaves distinct, and misses further points near the edges by about 1 meV.", "Each mass is that of one parabolic band with as many electrons and the same conductivity or Seebeck coefficient.", "The values without an axis are for grains of all orientations side by side.", "While one sign of carrier conducts, the coefficient depends on how the relaxation time changes with energy, and not on its length. The second set of values has scattering in proportion to the density of states, which in doped crystals missed measurements by more, nearly always falling short, and sometimes had the wrong sign.", "Doping only moves the Fermi level in the static crystal's bands, which is crude at 10²¹ per cm³. Phonon drag and polarons are left out, and whether the crystal can be so doped or so heated isn't calculated.", "The remaining notes are on the crystal's structure and ground state.", "The gap in r²SCAN is typically 20 to 30% too narrow, by our tests."], "caution": "Some of these results are doubtful; see the notes after them.", "structure": {"cell": {"a": 3.982, "c": 6.545}, "sites": [["Mg", "1a", 0, 0, 0], ["Zn", "1b", "1/3", "2/3", 0.4677], ["Se", "1b", "1/3", "2/3", 0.8312], ["Se", "1c", "2/3", "1/3", 0.311]], "relaxed_in": "r²SCAN", "starting_structure": "a calculated one from the Alexandria database"}, "values": {"net_doping_per_cm3": [1e+18, 1e+19, 1e+20, 1e+21], "seebeck_coefficient_microvolt_per_K": {"300 K": [-244, -87, -24, null], "600 K": [-332, -152, -64, null], "900 K": [-392, -207, -109, null]}, "seebeck_coefficient_with_scattering_by_density_of_states_microvolt_per_K": {"300 K": [-196, -55, -2, null], "600 K": [-280, -106, 1, null], "900 K": [-331, -146, -9, null]}, "seebeck_coefficient_by_axis_microvolt_per_K": {"a": {"300 K": [-244, -87, -25, null], "600 K": [-333, -153, -66, null], "900 K": [-394, -208, -114, null]}, "c": {"300 K": [-243, -86, -23, null], "600 K": [-331, -151, -58, null], "900 K": [-389, -203, -98, null]}}, "conductivity_over_relaxation_time_1e18_per_ohm_m_s": {"300 K": [0.2, 1.8, 14, null], "600 K": [0.18, 1.8, 14, null], "900 K": [0.17, 1.7, 13, null]}, "conductivity_over_relaxation_time_by_axis_1e18_per_ohm_m_s": {"a": {"300 K": [0.2, 1.9, 15, null], "600 K": [0.19, 1.9, 15, null], "900 K": [0.18, 1.8, 14, null]}, "c": {"300 K": [0.18, 1.6, 12, null], "600 K": [0.16, 1.6, 11, null], "900 K": [0.15, 1.5, 11, null]}}, "fermi_level_above_the_conduction_band_bottom_eV": {"300 K": [0.0, 0.11, 0.47, null], "600 K": [-0.06, 0.09, 0.44, null], "900 K": [-0.15, 0.05, 0.4, null]}, "conductivity_mass_in_electron_masses": {"300 K": [0.14, 0.15, 0.2, null], "600 K": [0.15, 0.16, 0.21, null], "900 K": [0.16, 0.17, 0.22, null]}, "seebeck_mass_in_electron_masses": {"300 K": [0.14, 0.14, 0.18, null], "600 K": [0.14, 0.15, 0.23, null], "900 K": [0.15, 0.16, 0.29, null]}, "highest_power_factor_over_relaxation_time_1e10_W_per_m_K2_s": {"300 K": 1.5, "600 K": 8.6, "900 K": 26}, "doping_at_that_power_factor_per_cm3": {"300 K": 5e+18, "600 K": 1e+20, "900 K": 2e+20}, "seebeck_coefficient_at_that_power_factor_microvolt_per_K": {"300 K": -131, "600 K": -71, "900 K": -114}, "with_a_coefficient_of_at_least_100_microvolt_per_K": {"highest_power_factor_over_relaxation_time_1e10_W_per_m_K2_s": {"600 K": 4.2}, "doping_at_that_power_factor_per_cm3": {"600 K": 1e+19}, "seebeck_coefficient_at_that_power_factor_microvolt_per_K": {"600 K": -135}}, "gap_of_these_bands_eV": 2.19}, "ground_state": {"method": "r²SCAN", "program": "dft", "energy_above_hull_meV_per_atom": 95, "magnetic_order": "none"}, "notes_on_the_results": {"notes": ["The bands are r²SCAN's, corrected by a fit to HSE06's own levels at 60 k-points. Near the edges the fit misses a point that is left out of it by about 1 meV, on average.", "The bands have a gap of 2.19 eV, against a gap of 1.82 eV in r²SCAN with spin–orbit coupling.", "Within 0.3 eV of their bottom, the conduction bands have minima at Γ (one valley).", "A null Seebeck coefficient at one doping is where the Fermi level would lie over 0.5 eV beyond the gap, which wasn't calculated.", "The highest power factor is sought among the dopings of 10¹⁷ to 10²¹ per cm³ that give the coefficient the carriers' own sign, and leave the Fermi level within 0.5 eV of the gap. At 600 and 900 K it is still rising at one of those limits. At 600 K its coefficient is under 100 μV/K in size, so the carriers' own conduction of heat would leave a poor thermoelectric.", "The remaining notes are on the crystal's structure and ground state.", "Another structure of this formula, one from Alexandria in space group Pna2_1, lies 82 meV per atom below the crystal."]}, "run_times": {"this_property": ["r²SCAN+SOC single point with band energies, 5 runs (4 atoms, 144 k-points): from 10 s (bands at 12 k-points) to 16 s (bands at 18 k-points) on 4 vCPUs (Intel Xeon), summing to 71 s.", "r²SCAN+SOC single point with band energies (4 atoms, 144 k-points, bands at 99 k-points): 15 s on 16 vCPUs (Intel Xeon).", "Gaussian-process model of a hybrid's correction to the bands, 3 runs: 1 to 2 s each on 4 vCPUs (AMD EPYC), summing to 5 s.", "HSE06+SOC single point with band energies, 2 runs (4 atoms, 75 k-points, light settings): 39 s (bands at 20 k-points) and 53 s (bands at 28 k-points) on 16 vCPUs (AMD EPYC).", "BoltzTraP2, band interpolation and Boltzmann transport (4 atoms, 12 bands, 151 irreducible k-points): 20 s on 4 vCPUs (AMD EPYC).", "BoltzTraP2, band interpolation and search for valleys (4 atoms, 12 bands, 151 irreducible k-points): 18 s on 4 vCPUs (AMD EPYC).", "Together these used 36 vCPU-minutes."]}}